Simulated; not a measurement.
{"formula": "TaPd4Zn5", "space_group": "P4/mmm", "property": "Bader charges", "method": {"name": "r²SCAN, with Bader's analysis of the density", "program": "our DFT code", "known_error": "In our tests on over 100 crystals, our DFT code's and VASP's mean charges of an element differed by 0.01 e in the median, and by about 0.3 e at most, in perchlorates, where our DFT code's match a calculation with all the electrons."}, "notes": ["Sites are numbered by element in the order of the structure's list, and are given only where an element's atoms differ by 0.05 e or more.", "A Bader charge is not an oxidation state: in a salt it's usually smaller, and in an alloy it also counts how the atoms share the space.", "Our own script averages the atoms' charges, and gives any maximum of the density on a bond between two like atoms of a non-metal or metalloid to those atoms.", "Electrons between the atoms, as in an electride, count as an atom's unless the density has a maximum there.", "The values leave out spin–orbit coupling."], "values": {"mean_charges_e": {"Ta": 0.55, "Pd": -0.48, "Zn": 0.27}, "charges_of_unlike_sites_e": {"Zn1": 0.47, "Zn2": -0.03, "Zn3": 0.47}, "mean_basin_volumes_Å3": {"Ta": 17.0, "Pd": 16.6, "Zn": 11.9}}, "structure": {"cell": {"a": 2.903, "c": 16.96}, "sites": [["Ta", "1a", 0, 0, 0], ["Pd", "2g", 0, 0, 0.2096], ["Pd", "2g", 0, 0, 0.4028], ["Zn", "1d", 0.5, 0.5, 0.5], ["Zn", "2h", 0.5, 0.5, 0.1125], ["Zn", "2h", 0.5, 0.5, 0.3053]], "relaxed_in": "r²SCAN", "starting_structure": "a calculated one from the Alexandria database"}, "ground_state": {"method": "r²SCAN", "program": "our DFT code", "energy_above_hull_meV_per_atom": 45, "magnetic_order": "none"}, "run_times": {"this_property": ["Our DFT code, r²SCAN single point with Bader charges (10 atoms, 576 k-points): 26 s on 4 vCPUs (AMD EPYC)."]}}